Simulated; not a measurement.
{"series": "Fluorite oxides with 2 Ti on cation sites, in a cell of 32 formula units, as a (001) film at -3% strain", "what_changes": "the host", "about": "These values are gathered from the members' own records, and the series may have further members that aren't given here. A pair of members is compared in the methods that have both. The methods disagree on it if two put it in opposite orders, each by more than any stated margin, and it's otherwise too close to tell if one is within that margin. Signs are counted likewise. A percentage is null where the mean size is within the margin. Agreement between methods doesn't show that they're right.", "quantities": [{"quantity": "the monoclinic (P2₁/c) phase's energy over that of the polar phase in the film's named orientation, in meV per formula unit", "methods_and_checks": ["DFT, from structures that the learned potential PET-MAD proposed. Each semilocal functional has its own relaxations, and any other method is a single point on those of r²SCAN+rVV10. A film is a bulk cell, strained from its own composition's stress-free polar phase. This phase takes its lowest orientation on that plane in r²SCAN+rVV10, while the polar one that it's set against isn't turned. The other methods mostly keep that orientation, which needn't be their lowest. The nearest checks against measurements follow, for r²SCAN+rVV10. The tetragonal phase's energy over the monoclinic's at 0 K, against the heats of that change in hot HfO2 and ZrO2: 28% too high on 2 values (mark 30%); the change is 98% off. This missed our marks. Whether the dopants with which one lab found a high remanent polarisation (Y, La, Sr, Ba, Nd, Sm and Er) favour polar over monoclinic HfO2, at 6.25%, more than those with a low one (Al, Ga, In, Mg, Co and Ni): 42 of 42 pairs go the right way. This met our marks. The order within either group wasn't tested. Which way HfO2's phases move with more Y, Sr, Ba, Mg or Ce, against experiment: 5 of 6 go the right way. This met our marks. The wrong one is Mg's."], "members": [{"member": "Hf0.5Zr0.5O2", "r²SCAN+rVV10": -37.6, "r²SCAN": -53.3, "PBEsol": -52.8, "LDA": -40.1, "HSE06": -60.2}, {"member": "HfO2", "r²SCAN+rVV10": -44.0, "r²SCAN": -60.3, "PBEsol": -58.5, "LDA": -47.4, "HSE06": -65.3}, {"member": "ZrO2", "r²SCAN+rVV10": -32.7, "r²SCAN": -47.9, "PBEsol": -48.0, "LDA": -34.1, "HSE06": -55.7}], "agreement": {"margin": 2.0, "all methods": {"on_each_member's_sign": {"agree": 3, "disagree": 0}, "on_each_pair's_order": {"agree": 3, "disagree": 0}}, "r²SCAN against r²SCAN+rVV10": {"on_each_member's_sign": {"agree": 3, "disagree": 0}, "on_each_pair's_order": {"agree": 3, "disagree": 0}, "mean_difference": -15.7, "mean_absolute_difference_as_percent_of_the_mean_size": 41.3, "mean_absolute_difference_in_changes_between_members_as_percent_of_their_mean_size": 9.7}, "PBEsol against r²SCAN+rVV10": {"on_each_member's_sign": {"agree": 3, "disagree": 0}, "on_each_pair's_order": {"agree": 3, "disagree": 0}, "mean_difference": -15.0, "mean_absolute_difference_as_percent_of_the_mean_size": 39.4, "mean_absolute_difference_in_changes_between_members_as_percent_of_their_mean_size": 7.1}, "LDA against r²SCAN+rVV10": {"on_each_member's_sign": {"agree": 3, "disagree": 0}, "on_each_pair's_order": {"agree": 3, "disagree": 0}, "mean_difference": -2.43, "mean_absolute_difference_as_percent_of_the_mean_size": 6.4, "mean_absolute_difference_in_changes_between_members_as_percent_of_their_mean_size": 17.7}, "HSE06 against r²SCAN+rVV10": {"on_each_member's_sign": {"agree": 3, "disagree": 0}, "on_each_pair's_order": {"agree": 3, "disagree": 0}, "mean_difference": -22.3, "mean_absolute_difference_as_percent_of_the_mean_size": 58.5, "mean_absolute_difference_in_changes_between_members_as_percent_of_their_mean_size": 15.0}}}, {"quantity": "the tetragonal (P4₂/nmc) phase's energy over that of the polar phase in the film's named orientation, in meV per formula unit", "methods_and_checks": ["DFT, from structures that the learned potential PET-MAD proposed. Each semilocal functional has its own relaxations, and any other method is a single point on those of r²SCAN+rVV10. A film is a bulk cell, strained from its own composition's stress-free polar phase. This phase takes its lowest orientation on that plane in r²SCAN+rVV10, while the polar one that it's set against isn't turned. The other methods mostly keep that orientation, which needn't be their lowest. The nearest checks against measurements follow, for r²SCAN+rVV10. The tetragonal phase's energy over the monoclinic's at 0 K, against the heats of that change in hot HfO2 and ZrO2: 28% too high on 2 values (mark 30%); the change is 98% off. This missed our marks. Whether the dopants with which one lab found a high remanent polarisation (Y, La, Sr, Ba, Nd, Sm and Er) favour polar over monoclinic HfO2, at 6.25%, more than those with a low one (Al, Ga, In, Mg, Co and Ni): 42 of 42 pairs go the right way. This met our marks. The order within either group wasn't tested. Which way HfO2's phases move with more Y, Sr, Ba, Mg or Ce, against experiment: 5 of 6 go the right way. This met our marks. The wrong one is Mg's."], "members": [{"member": "Hf0.5Zr0.5O2", "note": "Its own record lists a doubt. Of the Hf and Zr that could have eight bonds in the tetragonal cell, fewer keep them in r²SCAN (43%) than in r²SCAN+rVV10 (73%). So that cell has distorted there, and part of the difference between the functionals is one of structure.", "r²SCAN+rVV10": 8.8, "PBEsol": 7.6, "LDA": 2.5, "HSE06": -1.8}, {"member": "HfO2", "note": "Its own record lists a doubt. The cell that is listed as tetragonal is so only on average. It has distorted with the cell's own period, and only 60% of the Hf and Zr that could have eight bonds keep them. An undistorted tetragonal phase would lie higher.", "r²SCAN+rVV10": 26.3, "r²SCAN": 20.6, "PBEsol": 22.0, "LDA": 25.9, "HSE06": 5.1}, {"member": "ZrO2", "r²SCAN+rVV10": -13.1, "r²SCAN": -9.8, "PBEsol": -12.0, "LDA": -24.9, "HSE06": -14.9}]}, {"quantity": "the best-oriented polar phase's energy over that of the polar phase in the film's named orientation, in meV per formula unit", "methods_and_checks": ["DFT, from structures that the learned potential PET-MAD proposed. Each semilocal functional has its own relaxations, and any other method is a single point on those of r²SCAN+rVV10. A film is a bulk cell, strained from its own composition's stress-free polar phase. This phase takes its lowest orientation on that plane in r²SCAN+rVV10, while the polar one that it's set against isn't turned. The other methods mostly keep that orientation, which needn't be their lowest. The nearest checks against measurements follow, for r²SCAN+rVV10. The tetragonal phase's energy over the monoclinic's at 0 K, against the heats of that change in hot HfO2 and ZrO2: 28% too high on 2 values (mark 30%); the change is 98% off. This missed our marks. Whether the dopants with which one lab found a high remanent polarisation (Y, La, Sr, Ba, Nd, Sm and Er) favour polar over monoclinic HfO2, at 6.25%, more than those with a low one (Al, Ga, In, Mg, Co and Ni): 42 of 42 pairs go the right way. This met our marks. The order within either group wasn't tested. Which way HfO2's phases move with more Y, Sr, Ba, Mg or Ce, against experiment: 5 of 6 go the right way. This met our marks. The wrong one is Mg's."], "members": [{"member": "Hf0.5Zr0.5O2", "r²SCAN+rVV10": -61.9, "r²SCAN": -56.5, "PBEsol": -59.1, "LDA": -64.0, "HSE06": -64.7}, {"member": "HfO2", "r²SCAN+rVV10": -64.3, "r²SCAN": -60.0, "PBEsol": -61.1, "LDA": -65.4, "HSE06": -74.1}, {"member": "ZrO2", "r²SCAN+rVV10": -59.1, "r²SCAN": -53.1, "PBEsol": -57.3, "LDA": -62.5, "HSE06": -55.5}], "agreement": {"margin": 2.0, "all methods": {"on_each_member's_sign": {"agree": 3, "disagree": 0}, "on_each_pair's_order": {"agree": 1, "disagree": 0, "too_close_to_tell": 2}}, "r²SCAN against r²SCAN+rVV10": {"on_each_member's_sign": {"agree": 3, "disagree": 0}, "on_each_pair's_order": {"agree": 3, "disagree": 0}, "mean_difference": 5.23, "mean_absolute_difference_as_percent_of_the_mean_size": 8.5, "mean_absolute_difference_in_changes_between_members_as_percent_of_their_mean_size": 32.7}, "PBEsol against r²SCAN+rVV10": {"on_each_member's_sign": {"agree": 3, "disagree": 0}, "on_each_pair's_order": {"agree": 1, "disagree": 0, "too_close_to_tell": 2}, "mean_difference": 2.6, "mean_absolute_difference_as_percent_of_the_mean_size": 4.2, "mean_absolute_difference_in_changes_between_members_as_percent_of_their_mean_size": 26.9}, "LDA against r²SCAN+rVV10": {"on_each_member's_sign": {"agree": 3, "disagree": 0}, "on_each_pair's_order": {"agree": 1, "disagree": 0, "too_close_to_tell": 2}, "mean_difference": -2.2, "mean_absolute_difference_as_percent_of_the_mean_size": 3.6, "mean_absolute_difference_in_changes_between_members_as_percent_of_their_mean_size": 44.2}, "HSE06 against r²SCAN+rVV10": {"on_each_member's_sign": {"agree": 3, "disagree": 0}, "on_each_pair's_order": {"agree": 3, "disagree": 0}, "mean_difference": -3.0, "mean_absolute_difference_as_percent_of_the_mean_size": 8.7, "mean_absolute_difference_in_changes_between_members_as_percent_of_their_mean_size": 257.7}}}, {"quantity": "the polar phase's gap, in eV", "methods_and_checks": ["DFT, from structures that the learned potential PET-MAD proposed. Each semilocal functional has its own relaxations, and any other method is a single point on those of r²SCAN+rVV10. A film is a bulk cell, strained from its own composition's stress-free polar phase. The gap counts a defect's level. The nearest checks against measurements follow. The HSE06 gap, against a film of Hf0.5Zr0.5O2: 6% too high on 1 value (mark 10%). This met our marks."], "members": [{"member": "Hf0.5Zr0.5O2", "r²SCAN+rVV10": 3.45, "r²SCAN": 3.44, "PBEsol": 3.05, "LDA": 3.05, "HSE06": 4.74}, {"member": "HfO2", "r²SCAN+rVV10": 3.41, "r²SCAN": 3.4, "PBEsol": 3.01, "LDA": 3.01, "HSE06": 4.71}, {"member": "ZrO2", "r²SCAN+rVV10": 3.46, "r²SCAN": 3.46, "PBEsol": 3.06, "LDA": 3.07, "HSE06": 4.74}], "agreement": {"margin": 0.03, "all methods": {"on_each_member's_sign": {"agree": 3, "disagree": 0}, "on_each_pair's_order": {"agree": 0, "disagree": 0, "too_close_to_tell": 3}}, "r²SCAN against r²SCAN+rVV10": {"on_each_member's_sign": {"agree": 3, "disagree": 0}, "on_each_pair's_order": {"agree": 2, "disagree": 0, "too_close_to_tell": 1}, "mean_difference": -0.00667, "mean_absolute_difference_as_percent_of_the_mean_size": 0.2, "mean_absolute_difference_in_changes_between_members_as_percent_of_their_mean_size": 20.0}, "PBEsol against r²SCAN+rVV10": {"on_each_member's_sign": {"agree": 3, "disagree": 0}, "on_each_pair's_order": {"agree": 2, "disagree": 0, "too_close_to_tell": 1}, "mean_difference": -0.4, "mean_absolute_difference_as_percent_of_the_mean_size": 11.6, "mean_absolute_difference_in_changes_between_members_as_percent_of_their_mean_size": 0.0}, "LDA against r²SCAN+rVV10": {"on_each_member's_sign": {"agree": 3, "disagree": 0}, "on_each_pair's_order": {"agree": 2, "disagree": 0, "too_close_to_tell": 1}, "mean_difference": -0.397, "mean_absolute_difference_as_percent_of_the_mean_size": 11.5, "mean_absolute_difference_in_changes_between_members_as_percent_of_their_mean_size": 20.0}, "HSE06 against r²SCAN+rVV10": {"on_each_member's_sign": {"agree": 3, "disagree": 0}, "on_each_pair's_order": {"agree": 0, "disagree": 0, "too_close_to_tell": 3}, "mean_difference": 1.29, "mean_absolute_difference_as_percent_of_the_mean_size": 37.5, "mean_absolute_difference_in_changes_between_members_as_percent_of_their_mean_size": 40.0}}}, {"quantity": "the barrier to uniform reversal by the tetragonal structure, in meV per formula unit", "methods_and_checks": ["DFT, from structures that the learned potential PET-MAD proposed. Each semilocal functional has its own relaxations, and any other method is a single point on those of r²SCAN+rVV10. A film is a bulk cell, strained from its own composition's stress-free polar phase. A barrier is its top over the starting state, so it leaves out the larger climb from any lower structure on the way. Barriers have no measured values. The nearest checks against measurements follow, for r²SCAN+rVV10. The steepest slope of a uniform reversal's energy against its polarisation, on the route where it's least, against the coercive fields along c of (111) HfO2 films with Ce, Y or Zr: 7.7 times as large on 5 values (mark 50%). This missed our marks. Films switch by nuclei and moving walls."], "members": [{"member": "Hf0.5Zr0.5O2", "r²SCAN+rVV10": 75.7, "r²SCAN": 74.8, "PBEsol": 68.7, "LDA": 63.6, "HSE06": 68.5}, {"member": "HfO2", "r²SCAN+rVV10": 99.2, "r²SCAN": 98.1, "PBEsol": 90.1, "LDA": 86.7, "HSE06": 89.5}, {"member": "ZrO2", "r²SCAN+rVV10": 54.8, "r²SCAN": 53.6, "PBEsol": 50.1, "LDA": 44.0, "HSE06": 49.2}], "agreement": {"margin": 2.0, "all methods": {"on_each_member's_sign": {"agree": 3, "disagree": 0}, "on_each_pair's_order": {"agree": 3, "disagree": 0}}, "r²SCAN against r²SCAN+rVV10": {"on_each_member's_sign": {"agree": 3, "disagree": 0}, "on_each_pair's_order": {"agree": 3, "disagree": 0}, "mean_difference": -1.07, "mean_absolute_difference_as_percent_of_the_mean_size": 1.4, "mean_absolute_difference_in_changes_between_members_as_percent_of_their_mean_size": 0.7}, "PBEsol against r²SCAN+rVV10": {"on_each_member's_sign": {"agree": 3, "disagree": 0}, "on_each_pair's_order": {"agree": 3, "disagree": 0}, "mean_difference": -6.93, "mean_absolute_difference_as_percent_of_the_mean_size": 9.1, "mean_absolute_difference_in_changes_between_members_as_percent_of_their_mean_size": 9.9}, "LDA against r²SCAN+rVV10": {"on_each_member's_sign": {"agree": 3, "disagree": 0}, "on_each_pair's_order": {"agree": 3, "disagree": 0}, "mean_difference": -11.8, "mean_absolute_difference_as_percent_of_the_mean_size": 15.4, "mean_absolute_difference_in_changes_between_members_as_percent_of_their_mean_size": 3.8}, "HSE06 against r²SCAN+rVV10": {"on_each_member's_sign": {"agree": 3, "disagree": 0}, "on_each_pair's_order": {"agree": 3, "disagree": 0}, "mean_difference": -7.5, "mean_absolute_difference_as_percent_of_the_mean_size": 9.8, "mean_absolute_difference_in_changes_between_members_as_percent_of_their_mean_size": 9.2}}}, {"quantity": "the barrier to uniform reversal across the cation planes, in meV per formula unit", "methods_and_checks": ["DFT, from structures that the learned potential PET-MAD proposed. Each semilocal functional has its own relaxations, and any other method is a single point on those of r²SCAN+rVV10. A film is a bulk cell, strained from its own composition's stress-free polar phase. A barrier is its top over the starting state, so it leaves out the larger climb from any lower structure on the way. Barriers have no measured values. The nearest checks against measurements follow, for r²SCAN+rVV10. The steepest slope of a uniform reversal's energy against its polarisation, on the route where it's least, against the coercive fields along c of (111) HfO2 films with Ce, Y or Zr: 7.7 times as large on 5 values (mark 50%). This missed our marks. Films switch by nuclei and moving walls."], "members": [{"member": "Hf0.5Zr0.5O2", "r²SCAN+rVV10": 95.9, "r²SCAN": 106.3, "PBEsol": 96.1, "LDA": 95.1, "HSE06": 115.3}, {"member": "HfO2", "r²SCAN+rVV10": 108.6, "r²SCAN": 118.9, "PBEsol": 107.7, "LDA": 106.7, "HSE06": 122.6}, {"member": "ZrO2", "r²SCAN+rVV10": 80.9, "r²SCAN": 91.7, "PBEsol": 82.5, "LDA": 81.9, "HSE06": 105.9}], "agreement": {"margin": 2.0, "all methods": {"on_each_member's_sign": {"agree": 3, "disagree": 0}, "on_each_pair's_order": {"agree": 3, "disagree": 0}}, "r²SCAN against r²SCAN+rVV10": {"on_each_member's_sign": {"agree": 3, "disagree": 0}, "on_each_pair's_order": {"agree": 3, "disagree": 0}, "mean_difference": 10.5, "mean_absolute_difference_as_percent_of_the_mean_size": 11.0, "mean_absolute_difference_in_changes_between_members_as_percent_of_their_mean_size": 1.8}, "PBEsol against r²SCAN+rVV10": {"on_each_member's_sign": {"agree": 3, "disagree": 0}, "on_each_pair's_order": {"agree": 3, "disagree": 0}, "mean_difference": 0.3, "mean_absolute_difference_as_percent_of_the_mean_size": 0.9, "mean_absolute_difference_in_changes_between_members_as_percent_of_their_mean_size": 9.0}, "LDA against r²SCAN+rVV10": {"on_each_member's_sign": {"agree": 3, "disagree": 0}, "on_each_pair's_order": {"agree": 3, "disagree": 0}, "mean_difference": -0.567, "mean_absolute_difference_as_percent_of_the_mean_size": 1.3, "mean_absolute_difference_in_changes_between_members_as_percent_of_their_mean_size": 10.5}, "HSE06 against r²SCAN+rVV10": {"on_each_member's_sign": {"agree": 3, "disagree": 0}, "on_each_pair's_order": {"agree": 3, "disagree": 0}, "mean_difference": 19.5, "mean_absolute_difference_as_percent_of_the_mean_size": 20.5, "mean_absolute_difference_in_changes_between_members_as_percent_of_their_mean_size": 39.7}}}, {"quantity": "the barrier on the lowest free path found, in meV per formula unit", "methods_and_checks": ["DFT, from structures that the learned potential PET-MAD proposed. Each semilocal functional has its own relaxations, and any other method is a single point on those of r²SCAN+rVV10. A film is a bulk cell, strained from its own composition's stress-free polar phase. A barrier is its top over the starting state, so it leaves out the larger climb from any lower structure on the way. On a free path the rows of atoms needn't reverse in step, so its barrier depends on the cell's size. The main method is r²SCAN+rVV10. The other methods have only the saddle that is highest in the main one. Barriers have no measured values. The nearest checks against measurements follow, for r²SCAN+rVV10. The steepest slope of a uniform reversal's energy against its polarisation, on the route where it's least, against the coercive fields along c of (111) HfO2 films with Ce, Y or Zr: 7.7 times as large on 5 values (mark 50%). This missed our marks. Films switch by nuclei and moving walls."], "members": [{"member": "Hf0.5Zr0.5O2", "note": "Its own record lists a doubt. In PET-MAD the free path passes through a structure 54 meV per formula unit below both polar states. The barrier that is given counts from the start, and the climb out of that structure is larger.", "r²SCAN+rVV10": 26.6, "r²SCAN": 27.3, "PBEsol": 25.8, "LDA": 27.7, "HSE06": 29.6}, {"member": "HfO2", "note": "Its own record lists a doubt. In PET-MAD the free path passes through a structure 62 meV per formula unit below both polar states. The barrier that is given counts from the start, and the climb out of that structure is larger.", "r²SCAN+rVV10": 27.7, "r²SCAN": 27.4, "PBEsol": 25.2, "LDA": 28.4, "HSE06": 29.3}, {"member": "ZrO2", "note": "Its own record lists a doubt. In PET-MAD the free path passes through a structure 47 meV per formula unit below both polar states. The barrier that is given counts from the start, and the climb out of that structure is larger.", "r²SCAN+rVV10": 22.1, "r²SCAN": 23.5, "PBEsol": 21.9, "LDA": 23.7, "HSE06": 27.0}], "agreement": {"margin": 2.0, "all methods": {"on_each_member's_sign": {"agree": 3, "disagree": 0}, "on_each_pair's_order": {"agree": 2, "disagree": 0, "too_close_to_tell": 1}}, "r²SCAN against r²SCAN+rVV10": {"on_each_member's_sign": {"agree": 3, "disagree": 0}, "on_each_pair's_order": {"agree": 2, "disagree": 0, "too_close_to_tell": 1}, "mean_difference": 0.6, "mean_absolute_difference_as_percent_of_the_mean_size": 3.1, "mean_absolute_difference_in_changes_between_members_as_percent_of_their_mean_size": 30.4}, "PBEsol against r²SCAN+rVV10": {"on_each_member's_sign": {"agree": 3, "disagree": 0}, "on_each_pair's_order": {"agree": 2, "disagree": 0, "too_close_to_tell": 1}, "mean_difference": -1.17, "mean_absolute_difference_in_changes_between_members_as_percent_of_their_mean_size": 41.1}, "LDA against r²SCAN+rVV10": {"on_each_member's_sign": {"agree": 3, "disagree": 0}, "on_each_pair's_order": {"agree": 2, "disagree": 0, "too_close_to_tell": 1}, "mean_difference": 1.13, "mean_absolute_difference_as_percent_of_the_mean_size": 4.5, "mean_absolute_difference_in_changes_between_members_as_percent_of_their_mean_size": 16.1}, "HSE06 against r²SCAN+rVV10": {"on_each_member's_sign": {"agree": 3, "disagree": 0}, "on_each_pair's_order": {"agree": 2, "disagree": 0, "too_close_to_tell": 1}, "mean_difference": 3.17, "mean_absolute_difference_as_percent_of_the_mean_size": 12.4, "mean_absolute_difference_in_changes_between_members_as_percent_of_their_mean_size": 58.9}}}, {"quantity": "the polarisation that reverses by the tetragonal structure, in μC/cm²", "methods_and_checks": ["DFT, from structures that the learned potential PET-MAD proposed. Each semilocal functional has its own relaxations, and any other method is a single point on those of r²SCAN+rVV10. A film is a bulk cell, strained from its own composition's stress-free polar phase. The nearest checks against measurements follow, for r²SCAN+rVV10. The polarisation by the tetragonal route, against spontaneous ones inferred from Y-doped HfO2 films: 12% off on 3 values (mark 20%). This met our marks. That polarisation, against √3 times the remanent one of (111) HfO2 films with Ce, Y or Zr: 2.1 times as large on 5 values (mark 20%); the changes are 46% off; 2 of 2 go the right way. This missed our marks. A remanent value counts only the part of a film that is polar and switches."], "members": [{"member": "Hf0.5Zr0.5O2", "r²SCAN+rVV10": 65.3, "r²SCAN": 63.5, "PBEsol": 65.4, "LDA": 66.5}, {"member": "HfO2", "r²SCAN+rVV10": 65.2, "r²SCAN": 63.3, "PBEsol": 65.1, "LDA": 66.6}, {"member": "ZrO2", "r²SCAN+rVV10": 65.5, "r²SCAN": 63.7, "PBEsol": 65.8, "LDA": 66.4}], "agreement": {"margin": 0.3, "all methods": {"on_each_member's_sign": {"agree": 3, "disagree": 0}, "on_each_pair's_order": {"agree": 0, "disagree": 0, "too_close_to_tell": 3}}, "r²SCAN against r²SCAN+rVV10": {"on_each_member's_sign": {"agree": 3, "disagree": 0}, "on_each_pair's_order": {"agree": 0, "disagree": 0, "too_close_to_tell": 3}, "mean_difference": -1.83, "mean_absolute_difference_as_percent_of_the_mean_size": 2.8, "mean_absolute_difference_in_changes_between_members_as_percent_of_their_mean_size": null}, "PBEsol against r²SCAN+rVV10": {"on_each_member's_sign": {"agree": 3, "disagree": 0}, "on_each_pair's_order": {"agree": 0, "disagree": 0, "too_close_to_tell": 3}, "mean_difference": 0.1, "mean_absolute_difference_as_percent_of_the_mean_size": 0.3, "mean_absolute_difference_in_changes_between_members_as_percent_of_their_mean_size": null}, "LDA against r²SCAN+rVV10": {"on_each_member's_sign": {"agree": 3, "disagree": 0}, "on_each_pair's_order": {"agree": 0, "disagree": 0, "too_close_to_tell": 3}, "mean_difference": 1.17, "mean_absolute_difference_as_percent_of_the_mean_size": 1.8, "mean_absolute_difference_in_changes_between_members_as_percent_of_their_mean_size": null}}}, {"quantity": "the polarisation that reverses across the cation planes, in μC/cm²", "methods_and_checks": ["DFT, from structures that the learned potential PET-MAD proposed. Each semilocal functional has its own relaxations, and any other method is a single point on those of r²SCAN+rVV10. A film is a bulk cell, strained from its own composition's stress-free polar phase. The nearest checks against measurements follow, for r²SCAN+rVV10. The polarisation by the tetragonal route, against spontaneous ones inferred from Y-doped HfO2 films: 12% off on 3 values (mark 20%). This met our marks. That polarisation, against √3 times the remanent one of (111) HfO2 films with Ce, Y or Zr: 2.1 times as large on 5 values (mark 20%); the changes are 46% off; 2 of 2 go the right way. This missed our marks. A remanent value counts only the part of a film that is polar and switches."], "members": [{"member": "Hf0.5Zr0.5O2", "r²SCAN+rVV10": 64.2, "r²SCAN": 65.2, "PBEsol": 64.5, "LDA": 65.6}, {"member": "HfO2", "r²SCAN+rVV10": 65.3, "r²SCAN": 66.5, "PBEsol": 65.5, "LDA": 66.3}, {"member": "ZrO2", "r²SCAN+rVV10": 63.0, "r²SCAN": 63.9, "PBEsol": 63.3, "LDA": 64.8}], "agreement": {"margin": 0.3, "all methods": {"on_each_member's_sign": {"agree": 3, "disagree": 0}, "on_each_pair's_order": {"agree": 3, "disagree": 0}}, "r²SCAN against r²SCAN+rVV10": {"on_each_member's_sign": {"agree": 3, "disagree": 0}, "on_each_pair's_order": {"agree": 3, "disagree": 0}, "mean_difference": 1.03, "mean_absolute_difference_as_percent_of_the_mean_size": 1.6, "mean_absolute_difference_in_changes_between_members_as_percent_of_their_mean_size": 13.0}, "PBEsol against r²SCAN+rVV10": {"on_each_member's_sign": {"agree": 3, "disagree": 0}, "on_each_pair's_order": {"agree": 3, "disagree": 0}, "mean_difference": 0.267, "mean_absolute_difference_as_percent_of_the_mean_size": 0.4, "mean_absolute_difference_in_changes_between_members_as_percent_of_their_mean_size": 4.3}, "LDA against r²SCAN+rVV10": {"on_each_member's_sign": {"agree": 3, "disagree": 0}, "on_each_pair's_order": {"agree": 3, "disagree": 0}, "mean_difference": 1.4, "mean_absolute_difference_as_percent_of_the_mean_size": 2.2, "mean_absolute_difference_in_changes_between_members_as_percent_of_their_mean_size": 34.8}}}]}